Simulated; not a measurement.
{"formula": "InGaS3", "space_group": "Cmc2_1", "property": "band gap", "method": {"name": "HSE06, without phonons or spin–orbit coupling, but for the values that name the coupling", "program": "dft", "known_error": "In our tests on 150 semiconductors to which it gave 1 to 4 eV, HSE06 missed the measured gap by 0.3 eV on average, and was up to about 1 eV too narrow in ionic ones."}, "notes": ["HSE06's band edges were sought on its k-mesh, at points where the ground state's bands lie at or near their edges, and where its own levels pointed to a narrower gap. So a place that symmetry doesn't fix is usually taken from those bands, and is only rough.", "Coordinates of k are in the reciprocal axes of the conventional cell."], "values": {"band_gap_eV": 2.77, "gap_type": "indirect", "valence_top_at": "near k = (0.17, 0.5, 0)", "conduction_bottom_at": "Γ", "least_direct_gap_eV": 2.92, "least_direct_gap_at": "Γ", "band_gap_with_spin_orbit_eV": 2.76}, "measured": ["Measured on InGaS3 (P61): band gap 2.73 eV (imaging spectroscopic ellipsometry)."], "structure": {"cell": {"a": 3.763, "b": 19.235, "c": 6.158}, "sites": [["In", "4a", 0, 0.1667, 0], ["Ga", "4a", 0, 0.3855, 0.0555], ["S", "4a", 0, 0.0646, 0.7064], ["S", "4a", 0, 0.2797, 0.2403], ["S", "4a", 0, 0.3969, 0.6948]], "relaxed_in": "r²SCAN+rVV10", "starting_structure": "a calculated one from the Materials Project"}, "ground_state": {"method": "r²SCAN+rVV10", "program": "dft", "energy_above_hull_meV_per_atom": 0, "band_gap_eV": 2.25, "magnetic_order": "none"}, "notes_on_the_results": {"notes": ["The gap with spin–orbit coupling is HSE06's, less the 0.01 eV that the coupling takes from the gap in r²SCAN on this structure."]}, "run_times": {"this_property": ["HSE06 single point with band energies (10 atoms, 48 k-points, bands at 4 k-points): 48 s on 16 vCPUs (AMD EPYC).", "r²SCAN single point, 2 runs (10 atoms): 7 s (40 k-points) and 12 s (200 k-points) on 4 vCPUs (AMD EPYC).", "r²SCAN single point with band energies, 2 runs (10 atoms, 40 k-points): 9 s (bands at 14 k-points) and 18 s (bands at 63 k-points) on 4 vCPUs (AMD EPYC).", "r²SCAN+SOC single point with band energies (10 atoms, 40 k-points, with a search for the band edges): 3.0 min on 16 vCPUs (Intel Xeon).", "Together these used 64 vCPU-minutes.", "Of these, the runs added for a study of the band edges with spin–orbit coupling used 52 vCPU-minutes."]}}